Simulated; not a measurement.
{"formula": "Ba3Ca3Ag4", "space_group": "Amm2", "property": "plasma frequency and Fermi velocity", "method": {"name": "r²SCAN", "program": "The DFT code and BoltzTraP2 26.3.1", "known_error": "In our tests on 28 metals, its plasma frequencies missed the measured ones by 13% in the median and were mostly too high, most of all in the magnets Fe and FeSn, at 1.7 and 2.6 times the measured."}, "notes": ["BoltzTraP2 interpolated the bands from 698 irreducible k-points. The sums over the Fermi surface are at 300 K, without spin–orbit coupling. The plasma frequency is Drude's, unscreened. All electrons are taken to have one mean free path λ, which isn't calculated. Correlations that make electrons heavier are left out."], "values": {"plasma_frequency_eV": 2.22, "rms_fermi_velocity_1e5_m_per_s": 2.88, "resistivity_times_mean_free_path_1e-16_ohm_m2": 30.7, "lowest_plasma_frequency_eV": 2.02, "highest_plasma_frequency_eV": 2.41, "resistivity_times_mean_free_path_along_best_axis_1e-16_ohm_m2": 26.8, "resistivity_times_mean_free_path_along_worst_axis_1e-16_ohm_m2": 34.5}, "structure": {"cell": {"a": 4.669, "b": 12.155, "c": 12.257}, "sites": [["Ba", "2a", 0, 0, 0], ["Ba", "4d", 0, 0.1689, 0.34], ["Ca", "2a", 0, 0, 0.6667], ["Ca", "4e", 0.5, 0.2416, 0.5924], ["Ag", "2b", 0.5, 0, 0.2129], ["Ag", "2b", 0.5, 0, 0.477], ["Ag", "4e", 0.5, 0.1176, 0.824]], "relaxed_in": "r²SCAN", "starting_structure": "a calculated one from the Alexandria database"}, "ground_state": {"method": "r²SCAN", "program": "dft", "energy_above_hull_meV_per_atom": 26, "magnetic_order": "none"}, "notes_on_the_results": {"notes": ["The plasma frequency is 2.41 eV along a, 2.21 along b and 2.02 along c, with a root mean square of 2.22. On their own k-mesh, these sums have 0.79 states per eV and atom at the Fermi level.", "The resistivity times λ is 26.8 × 10⁻¹⁶ Ω m² along a, 31.8 along b and 34.5 along c, with a harmonic mean of 30.7."]}, "run_times": {"this_property": ["r²SCAN single point with band energies, 7 runs (10 atoms, 168 k-points): from 22 s (bands at 47 k-points) to 72 s (bands at 698 k-points) on 16 vCPUs (AMD EPYC), summing to 4.8 min.", "BoltzTraP2, band interpolation and Boltzmann transport, 4 runs (10 atoms, 7 bands): from 3 s (47 irreducible k-points) to 4 s (698 irreducible k-points) on 4 vCPUs (AMD EPYC), summing to 13 s.", "Together these used 78 vCPU-minutes."]}}